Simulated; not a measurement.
{"formula": "LiMg6ScO8", "space_group": "P4/mmm", "property": "relaxed structure and formation energy", "method": {"name": "r²SCAN", "program": "dft", "known_error": "On oxides and halides in our tests, it missed measured formation enthalpies by 0.07 eV per atom and volumes by 1% on average. Its competing phases and elements may have used any of our builds. Put on one zero, their energies agreed within 0.13 meV per atom in nine of ten, but about one magnetic run in fifty ended in another state."}, "notes": ["A learned potential took the relaxation's first steps, and DFT finished it. No distortion of lower symmetry was looked for, except any that an order of spins or orbitals brings, so the crystal may be unstable against one.", "The hull is built from a list of measured and predicted phases of these elements, in the same method. Most of those were relaxed by a learned potential and then loosely by DFT, which in a few left the potential's cell as it was.", "In our tests the cohesive energies of 22 transition metals missed by 0.4 eV per atom on average, and a compound carries its elements' errors in proportion.", "A label such as Mg1 counts that element's sites, in the structure's order.", "The formation energy is relative to bcc Li, hcp Mg, hcp Sc (ferromagnetic in r²SCAN, unlike the real metal; the moments lower that metal by about 40 meV per Sc atom) and O₂ molecules.", "Our list of phases has no other structure of this formula, so none was compared.", "The gap in r²SCAN is typically 20 to 30% too narrow, by our tests."], "caution": "Some of these results are doubtful; see the notes after them.", "structure": {"cell": {"a": 4.202, "c": 8.53}, "sites": [["Li", "1a", 0, 0, 0], ["Mg", "1b", 0, 0, 0.5], ["Mg", "1d", 0.5, 0.5, 0.5], ["Mg", "4i", 0, 0.5, 0.252], ["Sc", "1c", 0.5, 0.5, 0], ["O", "2e", 0, 0.5, 0.5], ["O", "2f", 0, 0.5, 0], ["O", "2g", 0, 0, 0.2583], ["O", "2h", 0.5, 0.5, 0.2488]], "relaxed_in": "r²SCAN", "before_relaxation": {"source": "a calculated one, made by putting other elements into a structure from the Materials Project or the Crystallography Open Database and relaxing it with the learned potential PET-OMat", "space_group": "P4/mmm", "cell": {"a": 4.245, "c": 8.643}, "sites": [["Li", "1a", 0, 0, 0], ["Mg", "1b", 0, 0, 0.5], ["Mg", "1d", 0.5, 0.5, 0.5], ["Mg", "4i", 0, 0.5, 0.2519], ["Sc", "1c", 0.5, 0.5, 0], ["O", "2e", 0, 0.5, 0.5], ["O", "2f", 0, 0.5, 0], ["O", "2g", 0, 0, 0.2583], ["O", "2h", 0.5, 0.5, 0.2479]]}}, "values": {"formation_energy_eV_per_atom": -3.019, "energy_above_hull_meV_per_atom": 23, "cohesive_energy_eV_per_atom": 5.43, "band_gap_eV": 4.69, "density_g_per_cm3": 3.59, "volume_Å3_per_atom": 9.41, "magnetic_order": "none", "dimensions_of_bonding": 3, "is_polar": false, "nearest_neighbours_Å": {"Mg–O": 2.06, "Li–O": 2.1, "Sc–O": 2.1}, "neighbours": {"Li": "6 O (4 at 2.10 and 2 at 2.20 Å) [LiO₆ octahedron]", "Mg1 and Mg3": "6 O at 2.06 to 2.15 Å [MgO₆ octahedron]", "Mg2": "6 O (4 at 2.10 and 2 at 2.14 Å) [MgO₆ octahedron]", "Sc": "6 O (4 at 2.10 and 2 at 2.12 Å) [ScO₆ octahedron]", "O1": "6 Mg (4 at 2.10 and 2 at 2.12 Å)", "O2": "2 Li at 2.10 Å, 2 Sc at 2.10 Å and 2 Mg at 2.15 Å", "O3": "5 Mg (1 at 2.06 and 4 at 2.10 Å) and 1 Li at 2.20 Å", "O4": "5 Mg (4 at 2.10 and 1 at 2.14 Å) and 1 Sc at 2.12 Å"}, "shortest_distances_of_other_pairs_Å": {"Li–Sc": 2.97, "Mg–Mg": 2.97, "Li–Mg": 3.01, "Mg–Sc": 3.01}, "lowest_mixture_of_other_formulas": [{"formula": "MgO", "space_group": "Fm-3m", "share_of_atoms": 0.75, "formation_energy_eV_per_atom": -2.973, "structure_is_from": "the Materials Project"}, {"formula": "LiScO2", "space_group": "I4_1/amd", "share_of_atoms": 0.25, "formation_energy_eV_per_atom": -3.247, "structure_is_from": "the Materials Project"}], "energy_above_that_mixture_meV_per_atom": 23}, "notes_on_the_results": {"notes": ["Through its 6 O, Li shares edges with 8 Mg and 4 Sc, and corners with 4 Li (Li–O–Li 180°) and 2 Mg. Through its 6 O, Mg1 shares edges with 12 Mg, and corners with 2 Li and 4 Mg (Mg–O–Mg 180°). Through its 6 O, Mg2 shares edges with 12 Mg, and corners with 4 Mg (Mg–O–Mg 180°) and 2 Sc. Through its 6 O, Mg3 shares edges with 2 Li, 8 Mg and 2 Sc, and corners with 6 Mg (Mg–O–Mg 177 to 180°). Through its 6 O, Sc shares edges with 4 Li and 8 Mg, and corners with 2 Mg and 4 Sc (Sc–O–Sc 180°).", "No moments survive from a start with parallel spins.", "Whether the band gap is direct is left open, since the calculated cell is nearly 8 copies of a smaller one, whose bands it folds together."]}, "run_times": {"relaxation_and_ground_state": ["The learned potential PET-MAD, first guess at the structure, which DFT may not use (16 atoms): 12 s on 4 vCPUs (AMD EPYC).", "r²SCAN single point, 2 runs (16 atoms): 11 s (64 k-points, spin-polarised) and 17 s (294 k-points) on 4 vCPUs (Intel Xeon).", "r²SCAN relaxation (16 atoms, 64 k-points, 5 steps): 15 s on 4 vCPUs (Intel Xeon).", "r²SCAN single point with band energies, 2 runs (16 atoms, 64 k-points): 9 s (bands at 3 k-points) and 16 s (bands at 63 k-points) on 4 vCPUs (Intel Xeon).", "Together these used 5.3 vCPU-minutes."]}}